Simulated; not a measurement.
{"formula": "In7Sn", "space_group": "Fm-3m", "property": "plasma frequency and Fermi velocity", "method": {"name": "r²SCAN", "program": "The DFT code and BoltzTraP2 26.3.1", "known_error": "In our tests on 28 metals, its plasma frequencies missed the measured ones by 13% in the median and were mostly too high, most of all in the magnets Fe and FeSn, at 1.7 and 2.6 times the measured."}, "notes": ["BoltzTraP2 interpolated the bands from 1540 irreducible k-points. The sums over the Fermi surface are at 300 K, without spin–orbit coupling. The plasma frequency is Drude's, unscreened. All electrons are taken to have one mean free path λ, which isn't calculated. Correlations that make electrons heavier are left out.", "The remaining notes are on the crystal's structure and ground state.", "r²SCAN puts grey tin, the reference for Sn, about 0.1 eV per atom too far below white tin, the metal (against the real difference in Mehl et al., arXiv:2010.07168). So a metal's formation energy can be about 0.1 eV too high for each Sn atom, as our fit to measured intermetallics also finds, with a wide scatter. That changes its energy above the hull only where elemental Sn is a competing phase."], "structure": {"cell": {"a": 9.443}, "sites": [["In", "4a", 0, 0, 0], ["In", "24d", 0, 0.25, 0.25], ["Sn", "4b", 0.5, 0.5, 0.5]], "relaxed_in": "r²SCAN", "starting_structure": "a calculated one from the Alexandria database"}, "values": {"plasma_frequency_eV": 8.85, "rms_fermi_velocity_1e5_m_per_s": 13.1, "resistivity_times_mean_free_path_1e-16_ohm_m2": 8.84}, "ground_state": {"method": "r²SCAN", "program": "dft", "energy_above_hull_meV_per_atom": 46, "magnetic_order": "none"}, "notes_on_the_results": {"notes": ["On their own k-mesh, these sums have 0.46 states per eV and atom at the Fermi level."]}, "run_times": {"this_property": ["r²SCAN single point with band energies, 3 runs (8 atoms, 6×6×6 k-mesh): from 8 s (bands at 20 k-points) to 14 s (bands at 104 k-points) on 4 vCPUs (AMD EPYC), summing to 31 s.", "r²SCAN single point with band energies, 8 runs (8 atoms, 6×6×6 k-mesh): from 9 s (bands at 320 k-points) to 34 s (bands at 1,540 k-points) on 16 vCPUs (AMD EPYC), summing to 1.8 min.", "BoltzTraP2, band interpolation and Boltzmann transport, 6 runs (8 atoms): from 12 s (5 bands, 20 irreducible k-points) to 46 s (7 bands, 1,540 irreducible k-points) on 4 vCPUs, summing to 1.9 min.", "Together these used 39 vCPU-minutes."]}}